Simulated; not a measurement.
{"formula": "CaNi", "space_group": "Pnma", "property": "relaxed structure and formation energy", "method": {"name": "r²SCAN", "program": "dft", "known_error": "On alloys and other crystals with few anions or none in our tests, it missed measured formation enthalpies by 0.05 eV per atom and volumes by 1.5% on average. Its competing phases and elements may have used any of our builds. Put on one zero, their energies agreed within 0.13 meV per atom in nine of ten, but about one magnetic run in fifty ended in another state."}, "notes": ["A learned potential took the relaxation's first steps, and DFT finished it. No distortion of lower symmetry was looked for, except any that an order of spins or orbitals brings, so the crystal may be unstable against one.", "The hull is built from a list of measured and predicted phases of these elements, in the same method. Most of those were relaxed by a learned potential and then loosely by DFT, which in a few left the potential's cell as it was.", "In our tests the cohesive energies of 22 transition metals missed by 0.4 eV per atom on average, and a compound carries its elements' errors in proportion.", "The states at the Fermi level are averaged over about 0.1 eV.", "The formation energy is relative to fcc Ca and ferromagnetic fcc Ni."], "values": {"formation_energy_eV_per_atom": -0.071, "energy_above_hull_meV_per_atom": 44, "cohesive_energy_eV_per_atom": 3.44, "band_gap_eV": 0.0, "states_at_fermi_level_per_eV_per_atom": 0.38, "unenhanced_sommerfeld_coefficient_mJ_per_K2_per_mol_of_atoms": 0.89, "density_g_per_cm3": 3.75, "volume_Å3_per_atom": 21.86, "magnetic_order": "none", "dimensions_of_bonding": 3, "is_polar": false, "nearest_neighbours_Å": {"Ni–Ni": 2.23, "Ca–Ni": 2.86}, "neighbours": {"Ca": "7 Ni at 2.86 to 3.17 Å and 6 Ca (4 at 3.60 and 2 at 3.65 Å)", "Ni": "2 Ni at 2.23 Å (131° apart) and 7 Ca at 2.86 to 3.17 Å"}, "lowest_mixture_of_other_formulas": [{"formula": "Ca6Ni5", "space_group": "P-1", "share_of_atoms": 0.786, "formation_energy_eV_per_atom": -0.109, "structure_is_from": "our own calculations"}, {"formula": "CaNi2", "space_group": "Fd-3m", "share_of_atoms": 0.214, "formation_energy_eV_per_atom": -0.121, "structure_is_from": "the Materials Project"}], "energy_above_that_mixture_meV_per_atom": 41}, "structure": {"cell": {"a": 7.799, "b": 4.061, "c": 5.522}, "sites": [["Ca", "4c", 0.1789, 0.25, 0.1078], ["Ni", "4c", 0.0214, 0.25, 0.5776]], "relaxed_in": "r²SCAN", "before_relaxation": {"source": "a calculated one from the Alexandria database", "space_group": "Pnma", "cell": {"a": 7.759, "b": 4.086, "c": 5.585}, "sites": [["Ca", "4c", 0.1791, 0.25, 0.1123], ["Ni", "4c", 0.0236, 0.25, 0.5855]]}}, "notes_on_the_results": {"notes": ["The crystal lies 44 meV per atom above another structure of this formula, one from Alexandria in space group R-3m. That structure has a formation energy of −0.114 eV per atom and 24.8 Å³ per atom, and is listed with 4 atoms in its primitive cell. On its own mesh of k-points, that structure's gap is zero in r²SCAN.", "The relaxed crystal is itself among the listed phases, one built by analogy.", "No lower state came from starting with parallel spins."]}, "run_times": {"relaxation_and_ground_state": ["The learned potential PET-OMat, first guess at the structure, which DFT may not use (8 atoms): 8 s on 4 vCPUs (Intel Xeon).", "r²SCAN single point, 5 runs (8 atoms): from 17 s (48 k-points, spin-polarised) to 31 s (200 k-points, spin-polarised, light settings) on 4 vCPUs (Intel Xeon), summing to 1.9 min.", "r²SCAN relaxation (8 atoms, 224 k-points, 6 steps): 10 s on 16 vCPUs (Intel Xeon).", "r²SCAN single point with band energies (8 atoms, 240 k-points, bands at 240 k-points): 26 s on 16 vCPUs (Intel Xeon).", "Together these used 18 vCPU-minutes."]}}